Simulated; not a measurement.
{"formula": "SrAu4Sn", "space_group": "C2/m", "property": "relaxed structure and formation energy", "method": {"name": "r²SCAN", "program": "dft", "known_error": "On alloys and other crystals with few anions or none in our tests, it missed measured formation enthalpies by 0.05 eV per atom and volumes by 1.5% on average. Its competing phases and elements may have used any of our builds. Put on one zero, their energies agreed within 0.13 meV per atom in nine of ten, but about one magnetic run in fifty ended in another state."}, "notes": ["A learned potential took the relaxation's first steps, and DFT finished it. No distortion of lower symmetry was looked for, except any that an order of spins or orbitals brings, so the crystal may be unstable against one.", "The values with spin–orbit coupling rest on a further run, with no atom moved. All the others leave it out.", "The hull is built from a list of measured and predicted phases of these elements, in the same method. Most of those were relaxed by a learned potential and then loosely by DFT, which in a few left the potential's cell as it was.", "In our tests the cohesive energies of 22 transition metals missed by 0.4 eV per atom on average, and a compound carries its elements' errors in proportion.", "The states at the Fermi level are averaged over about 0.1 eV.", "A label such as Au1 counts that element's sites, in the structure's order.", "The formation energy is relative to fcc Sr (ferromagnetic in r²SCAN, unlike the real metal; the moments lower that metal by about 8 meV per Sr atom), fcc Au and grey Sn.", "Our list of phases has no other structure of this formula, so none was compared.", "r²SCAN puts grey tin, the reference for Sn, about 0.1 eV per atom too far below white tin, the metal (against the real difference in Mehl et al., arXiv:2010.07168). So a metal's formation energy can be about 0.1 eV too high for each Sn atom, as our fit to measured intermetallics also finds, with a wide scatter. That changes its energy above the hull only where elemental Sn is a competing phase."], "values": {"formation_energy_eV_per_atom": -0.437, "energy_above_hull_meV_per_atom": 60, "cohesive_energy_eV_per_atom": 3.56, "band_gap_eV": 0.0, "states_at_fermi_level_per_eV_per_atom": 0.39, "unenhanced_sommerfeld_coefficient_mJ_per_K2_per_mol_of_atoms": 0.93, "density_g_per_cm3": 11.95, "volume_Å3_per_atom": 23.02, "magnetic_order": "none", "formation_energy_with_spin_orbit_eV_per_atom": -0.438, "band_gap_with_spin_orbit_eV": 0.0, "states_at_fermi_level_with_spin_orbit_per_eV_per_atom": 0.4, "dimensions_of_bonding": 3, "is_polar": false, "nearest_neighbours_Å": {"Au–Au": 2.76, "Au–Sn": 2.76, "Sr–Au": 3.3}, "neighbours": {"Sr": "13 Au at 3.30 to 4.02 Å and 3 Sn (1 at 3.44 and 2 at 3.98 Å) [1 more Sn at 4.63 Å]", "Au1": "4 Au (2 at 2.81 and 2 at 2.89 Å), 2 Sn at 2.86 Å and 4 Sr (2 at 3.33 and 2 at 4.02 Å) [2 more Au at 3.92 Å]", "Au2": "1 Sn at 2.76 Å, 6 Au (2 at 2.76, 2 at 2.81 and 2 at 3.14 Å) and 3 Sr (1 at 3.32, 1 at 3.41 and 1 at 3.47 Å)", "Au3": "6 Au at 2.76 to 3.14 Å, 2 Sn at 2.79 and 2.92 Å and 3 Sr (1 at 3.30, 1 at 3.33 and 1 at 3.80 Å)", "Sn": "7 Au at 2.76 to 2.92 Å, 3 Sr (1 at 3.44 and 2 at 3.98 Å) and 1 Sn at 3.80 Å [1 more Sr at 4.63 Å]"}, "lowest_mixture_of_other_formulas": [{"formula": "SrAu5", "space_group": "P6/mmm", "share_of_atoms": 0.5, "formation_energy_eV_per_atom": -0.482, "structure_is_from": "the Materials Project"}, {"formula": "SrAu3Sn2", "space_group": "C2/m", "share_of_atoms": 0.5, "formation_energy_eV_per_atom": -0.511, "structure_is_by_analogy": true}], "energy_above_that_mixture_meV_per_atom": 60}, "structure": {"cell": {"a": 10.696, "b": 7.837, "c": 6.885, "beta": 106.78}, "sites": [["Sr", "4i", 0.1619, 0, 0.7641], ["Au", "4g", 0, 0.25, 0], ["Au", "4i", 0.1519, 0, 0.2552], ["Au", "8j", 0.1212, 0.3093, 0.4269], ["Sn", "4i", 0.4023, 0, 0.2214]], "relaxed_in": "r²SCAN", "before_relaxation": {"source": "a calculated one from the Alexandria database", "space_group": "C2/m", "cell": {"a": 10.798, "b": 7.983, "c": 6.905, "beta": 106.79}, "sites": [["Sr", "4i", 0.1595, 0, 0.7607], ["Au", "4g", 0, 0.2453, 0], ["Au", "4i", 0.1544, 0, 0.2591], ["Au", "8j", 0.1216, 0.31, 0.4282], ["Sn", "4i", 0.4037, 0, 0.2189]]}}, "notes_on_the_results": {"notes": ["No lower state came from starting with parallel spins."]}, "run_times": {"relaxation_and_ground_state": ["The learned potential PET-MAD, first guess at the structure, which DFT may not use (12 atoms): 10 s on 4 vCPUs (AMD EPYC).", "r²SCAN single point, 2 runs (12 atoms): 22 s (144 k-points, light settings) and 40 s (45 k-points, spin-polarised) on 4 vCPUs (Intel Xeon).", "r²SCAN single point, 3 runs (12 atoms): from 9 s to 16 s (both of those: 144 k-points, spin-polarised, light settings) on 16 vCPUs, summing to 37 s.", "r²SCAN relaxation, 2 runs (12 atoms): 21 s (144 k-points, 6 steps) and 38 s (384 k-points, 5 steps) on 16 vCPUs (Intel Xeon).", "r²SCAN single point with band energies (12 atoms, 180 k-points, bands at 222 k-points): 23 s on 16 vCPUs (Intel Xeon).", "r²SCAN single point with density of states (12 atoms, 72 k-points, 576-point k-mesh for the density of states): 11 s on 16 vCPUs (AMD EPYC).", "r²SCAN+SOC single point with density of states (12 atoms, 72 k-points, 576-point k-mesh for the density of states): 77 s on 16 vCPUs (Intel Xeon).", "Together these used 60 vCPU-minutes."]}}